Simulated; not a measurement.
{"formula": "K3Na2SnP3", "space_group": "Cmce", "property": "point defect", "of": {"defect": "C on P's site", "site": ["P", "8f", 0, 0.2043, 0.407]}, "method": {"name": "DD-RSH-CAM supercell at one k-point, with the atoms held where r²SCAN+rVV10 left them after a search in PBEsol, and corrected for its size", "program": "VASP 6.6.1, with our DFT code for the band gap and the permittivities, and pydefect 0.10.1 for the correction", "known_error": "Four deep acceptors' levels were 0.4 to 1.2 eV deeper than measured."}, "notes": ["Charges from +3 to −1 were calculated, in a supercell of 72 atoms whose images lie 10.5 Å apart. There, at one mean-value k-point, away from Γ, VASP relaxed 20 defect structures with PBEsol, and then, with r²SCAN+rVV10, the best at each charge that the defect held. A relaxation stops, often at its first step in the second functional, once it is predicted to gain under 4 meV more in the first or 8 meV in the second, and that gain is counted. One that runs out of steps may have up to 50 meV left. The size correction (after Kumagai and Oba) uses a static permittivity of 8.6 to 13.2 by axis. Of two sites it is on the one that is lowest at a charge of −1, by 0.81 eV in PBEsol. Its other charges were started only there, and on another site its levels may differ.", "The remaining notes are on the crystal's structure and ground state.", "The gap in r²SCAN+rVV10 is typically 20 to 30% too narrow, by our tests."], "caution": "Some of these results are doubtful; see the notes after them.", "structure": {"cell": {"a": 19.827, "b": 6.617, "c": 14.904}, "sites": [["K", "8f", 0, 0.2359, 0.1802], ["K", "16g", 0.1673, 0.228, 0.8239], ["Na", "8d", 0.0808, 0, 0], ["Na", "8d", 0.2446, 0, 0], ["Sn", "8d", 0.4114, 0, 0], ["P", "8f", 0, 0.2043, 0.407], ["P", "16g", 0.1583, 0.2205, 0.604]], "relaxed_in": "r²SCAN+rVV10", "starting_structure": "a calculated one from the Materials Project"}, "values": {"host_band_gap_eV": 2.26, "stable_charges": [3, 2, 1, 0, -1], "transition_levels": [{"charges": "+3/+2", "above_valence_band_eV": 0.03, "below_conduction_band_eV": 2.23}, {"charges": "+2/+1", "above_valence_band_eV": 0.36, "below_conduction_band_eV": 1.9}, {"charges": "+1/0", "above_valence_band_eV": 0.67, "below_conduction_band_eV": 1.59}, {"charges": "0/-1", "above_valence_band_eV": 1.65, "below_conduction_band_eV": 0.61}]}, "ground_state": {"method": "r²SCAN+rVV10", "program": "our DFT code", "energy_above_hull_meV_per_atom": 0, "magnetic_order": "none"}, "notes_on_the_results": {"notes": ["VASP then ran DD-RSH-CAM on five of the defect's structures and on the perfect cell, with the atoms held. Those are the states that were stable in r²SCAN or might become so, and the hybrid hasn't tested any other charge. The valence-band top is the perfect cell's highest level, moved by r²SCAN's step from its k-point to the true top, and the gap of 2.3 eV is DD-RSH-CAM's by our DFT code. These values leave out spin–orbit coupling, which hardly changes the ground state's gap. DD-RSH-CAM's share of exact exchange falls from 100% at short range to 18% at long range, which is the inverse of the crystal's electronic permittivity, and is half way between at 0.4 Å.", "As the Fermi level rises through the gap, the defect's charge goes from +3 to +2, then +1, then 0, then −1. (+3/+2) lies 0.03 eV above the valence-band top and 2.23 eV below the conduction-band bottom. (+2/+1) lies 0.36 eV above the valence-band top and 1.90 eV below the conduction-band bottom. (+1/0) lies 0.67 eV above the valence-band top and 1.59 eV below the conduction-band bottom. (0/−1) lies 1.65 eV above the valence-band top and 0.61 eV below the conduction-band bottom.", "Counting from the valence-band top, the study from r²SCAN+rVV10's energies, in HSE06's gap of 1.8 eV, has (+2/+1) at 0.04 eV; (+1/0) at 0.49 eV; (0/−1) at 1.22 eV. That puts (+2/+1) 1.79 eV, (+1/0) 1.34 eV and (0/−1) 0.61 eV below HSE06's conduction-band bottom.", "At a charge of −1, it has 2 Sn at 2.21 Å, 2 Na at 2.60 Å and 4 K at 3.35 to 3.74 Å, where P had 2 Sn at 2.61 Å, 2 Na at 2.88 Å and 4 K at 3.36 to 3.57 Å, and lies 0.4 Å off the site. At a charge of 0, with one unpaired electron and 75% of the atoms' spin on one C, it has 2 Sn at 2.25 Å, 2 Na at 2.63 Å and 1 K at 3.50 Å, where P had 2 Sn at 2.61 Å, 2 Na at 2.88 Å and 4 K at 3.36 to 3.57 Å (of which 3 K are now 3.73 to 3.84 Å away), and lies 0.5 Å off the site. At a charge of +1, it has 1 P at 1.67 Å, 2 Sn at 2.26 Å and 1 K at 3.50 Å, where P had 2 Sn at 2.61 Å, 2 Na at 2.88 Å and 4 K at 3.36 to 3.57 Å (of which 3 K are now 5.65 to 5.94 Å away and 2 Na are now 4.61 Å away), and lies 3.0 Å off the site, and one P atom has moved 0.8 Å away from the defect's site. At a charge of +2, with one unpaired electron and 83% of the atoms' spin on four P, two Sn and one C, it has 1 P at 1.68 Å, 2 Sn at 2.23 Å and 1 K at 3.48 Å, where P had 2 Sn at 2.61 Å, 2 Na at 2.88 Å and 4 K at 3.36 to 3.57 Å (of which 3 K are now 5.55 to 5.85 Å away and 2 Na are now 4.47 to 4.51 Å away), and lies 2.9 Å off the site. At a charge of +3, it has 1 P at 1.70 Å and 2 Sn at 2.18 Å, where P had 2 Sn at 2.61 Å, 2 Na at 2.88 Å and 4 K at 3.36 to 3.57 Å (of which 4 K are now 3.59 to 5.79 Å away and 2 Na are now 4.24 to 4.28 Å away), and lies 2.6 Å off the site.", "That near the valence-band top, and at so high a charge, (+3/+2) may not lie in the gap at all, given the error of the correction for the cell's size.", "At a charge of +1, +2 and +3 it has moved so far that it is really an interstitial beside a vacancy. Only the nearest neighbours are listed, so longer bonds may be left out."]}, "run_times": {"this_property": ["Our DFT code, r²SCAN DFPT permittivity and Born charges with their ground state (36 atoms, 45 k-points, further k-points of its own for the field's response): 3.0 min on 16 vCPUs (Intel Xeon).", "Our DFT code, RPA@r²SCAN dielectric matrix at one q-point with its ground state (36 atoms, 3 k-points, 4,078 empty bands, 100 eV screening cutoff): 8.9 min on 16 vCPUs (Intel Xeon).", "Our DFT code, DD-RSH-CAM single point (36 atoms, 6 k-points): 2.1 min on 32 vCPUs (Intel Xeon).", "Our DFT code, DD-RSH-CAM's screened stand-in single point with band energies (36 atoms, 6 k-points, bands at 2 k-points): 2.5 min on 32 vCPUs (Intel Xeon).", "Our DFT code, r²SCAN single point (36 atoms, 12 k-points): 25 s on 4 vCPUs (AMD EPYC).", "Our DFT code, r²SCAN single point (36 atoms, 48 k-points): 17 s on 16 vCPUs (AMD EPYC).", "Our DFT code, r²SCAN single point with band energies, 3 runs (36 atoms): from 10 s (24 k-points, bands at 4 k-points) to 27 s (12 k-points, bands at 59 k-points) on 16 vCPUs (AMD EPYC), summing to 57 s.", "Our DFT code, HSE06 single point with band energies (36 atoms, 6 k-points, bands at 2 k-points): 2.8 min on 32 vCPUs (Intel Xeon).", "Our DFT code, r²SCAN DFPT Γ-point phonons, permittivity and Born charges with their ground state (36 atoms, 16 k-points, further k-points of its own for the field's response): 3.0 min on 16 vCPUs (AMD EPYC).", "pydefect, finite-size charge corrections, 25 runs: 1 to 4 s each on 4 vCPUs, summing to 53 s.", "Its runs, timed or not, include those on the perfect crystal, and the semilocal search for the defect's structures."]}}